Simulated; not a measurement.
{"material": "amorphous Ge₄₀Sb₂₃Te₃₇", "nominal_atomic_percent": {"Ge": 40.0, "Sb": 23.0, "Te": 37.0}, "how_its_cells_were_made": "A learned potential (a NEP) cooled 6 melts of about 100 atoms (starting temperature 1200 K) at 0.7 K/ps, under 0.3 GPa, and another, PET-MAD, annealed them. VASP, in r²SCAN+rVV10 without spin, then relaxed each glass's atoms and volume at 0 K. The melts were cooled under a load, which was chosen to bring six trial glasses near their measured densities. So fast a quench leaves more disorder than a real glass has, and the composition may really crystallise or unmix.", "cell": "Number 1 of 6. One cell's values scatter about the glass's.", "atoms_in_the_cell": {"Ge": 39, "Sb": 22, "Te": 36}, "structure": {"method": "A learned potential's quench, last relaxed in r²SCAN+rVV10 by our DFT code.", "cubic_cell_side_angstrom": 14.29, "positions_angstrom": {"Ge": [[6.4, 9.85, 7.14], [14.01, 9.79, 11.11], [11.46, 2.39, 11.79], [10.17, 4.61, 11.7], [2.18, 2.92, 8.58], [13.54, 1.77, 10.62], [13.67, 13.3, 1.76], [8.35, 5.95, 0.8], [13.96, 3.2, 8.69], [6.33, 5.9, 9.78], [2.06, 4.36, 0.41], [2.79, 2.19, 4.16], [0.39, 7.19, 8.4], [6.89, 2.37, 11.43], [5.55, 14.21, 7.89], [8.08, 2.13, 13.63], [4.44, 6.6, 8.22], [6.17, 4.45, 4.01], [12.49, 11.27, 4.24], [1.6, 9.75, 3.08], [3.68, 4.49, 4.43], [8.26, 9.29, 2.04], [2.5, 7.17, 9.65], [13.45, 13.71, 9.81], [13.27, 2.78, 2.84], [13.21, 5.46, 9.35], [12.4, 5.83, 11.7], [7.59, 13.29, 6.57], [3.56, 13.42, 6.41], [10.98, 8.85, 8.79], [12.64, 8.75, 1.05], [4.71, 9.59, 0.35], [6.54, 2.13, 4.99], [6.2, 10.54, 12.85], [9.59, 13.8, 8.76], [11.64, 3.96, 1.18], [5.46, 9.36, 10.73], [9.54, 4.11, 14.04], [8.54, 11.06, 7.39]], "Sb": [[4.63, 3.06, 12.74], [1.1, 13.23, 13.41], [8.41, 7.2, 12.76], [10.14, 4.9, 5.16], [8.98, 11.39, 3.59], [2.82, 4.96, 6.89], [6.09, 13.21, 12.92], [8.92, 0.82, 4.74], [5.84, 5.67, 1.58], [3.04, 12.7, 11.3], [12.72, 1.99, 6.58], [0.99, 6.95, 5.82], [3.67, 13.96, 0.36], [1.05, 1.74, 12.55], [8.82, 13.85, 14.05], [5.79, 8.43, 2.51], [4.94, 7.94, 5.94], [8.28, 3.97, 9.75], [2.63, 8.04, 13.79], [2.64, 9.3, 11.23], [3.32, 1.28, 10.85], [6.88, 14.19, 10.29]], "Te": [[11.88, 1.5, 14.26], [5.9, 2.56, 7.5], [8.65, 10.05, 13.77], [9.96, 7.28, 2.38], [10.99, 6.17, 8.2], [2.35, 4.93, 10.96], [7.61, 8.2, 9.52], [12.08, 13.32, 7.62], [6.03, 2.34, 0.94], [9.32, 11.32, 9.87], [5.71, 6.34, 12.39], [2.5, 9.42, 6.12], [2.31, 5.94, 2.72], [12.71, 12.07, 11.73], [13.62, 9.59, 8.37], [0.81, 12.23, 3.84], [3.91, 11.56, 1.87], [13.71, 5.44, 14.12], [0.73, 10.0, 0.25], [13.27, 8.65, 3.8], [1.67, 1.14, 6.31], [1.52, 1.95, 1.82], [10.17, 9.47, 6.11], [6.29, 11.53, 4.91], [12.26, 0.43, 3.62], [9.33, 3.27, 3.0], [10.27, 0.14, 11.27], [7.38, 5.84, 5.86], [4.68, 0.38, 4.07], [1.46, 12.77, 8.92], [13.33, 4.4, 5.0], [7.6, 13.67, 2.32], [4.86, 11.16, 8.8], [11.64, 11.41, 1.48], [11.77, 8.41, 11.88], [9.93, 2.62, 7.01]]}}, "density": {"method": "The volume that VASP's r²SCAN+rVV10 gave after the learned potential's quench.", "known_error": "It was about 4% under the measured density in 32 chalcogenide glasses and films.", "g_per_cm3": 5.75}, "thermal_conductivity": {"method": "Calculated by the harmonic theory of Allen and Feldman, in r²SCAN+rVV10 without spin, by our plane-wave PAW DFT code. That relaxed the cell's atoms again at its volume, to 0.003 eV/Å, and found its force constants by perturbation theory, at 300 eV and Γ. They were interpolated to 4×4×4 wavevectors. The long-ranged forces of the Born charges are left out in this cell, where the filled and empty levels at that k-point, which may be a defect's, lie within 0.5 eV, and the levels there are smeared by 0.05 eV. A mode's diffusivity sums its couplings to the others by the heat flux, and we gave that sum's delta function a Gaussian's standard deviation of 0.34 meV, which is four spacings of the lower half of the modes. The modes have Bose–Einstein statistics, and the structure is frozen at every temperature. Anharmonicity, the long free paths of sound waves, any electrons' heat and a film's interfaces are left out.", "known_error": "It usually reads low, and it failed its check on changes. For about 35 chalcogenide glasses and films at room temperature, it gave a median of about 0.75 of the measured value, and 0.6 to 1.15 for eight in ten. Most bulk selenides read about 0.7, as did Ge₂Sb₂Te₅, the best-measured film, while one laboratory's films and two Te-rich glasses mostly read high. It followed the changes among bulk Ge–Ga–Se glasses, but among like tellurides it did worse than assuming none. Other temperatures are unchecked, and many such glasses soften or crystallise below 600 K.", "at_300_k_w_per_m_k": 0.174, "along_x_y_and_z_at_300_k_w_per_m_k": [0.181, 0.172, 0.168], "by_temperature_w_per_m_k": {"100 K": 0.162, "150 K": 0.169, "200 K": 0.172, "250 K": 0.173, "300 K": 0.174, "400 K": 0.175, "500 K": 0.175, "600 K": 0.175}}, "run_times": ["r²SCAN+rVV10 relaxation, perturbation theory and Allen–Feldman sums in our DFT code (97 atoms): 917 s on 16 vCPUs (AMD EPYC)."]}